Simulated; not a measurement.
{"formula": "SrRh2Al10", "space_group": "Cmcm", "property": "orbital make-up of the electronic states", "method": {"name": "r²SCAN, with Löwdin's projections of the states", "program": "our DFT code", "known_error": "In our tests on 61 crystals, our DFT code and VASP agreed within 0.05 eV on a centre and 1 point on a share nine times in ten, but another choice of orbitals often changes a share by 10 to 60% of itself, and typically moves a centre by 0.1 eV, or by 0.3 for an early metal's d and 0.7 for a metal's p."}, "notes": ["Our DFT code projects the states on free atoms' orbitals, made orthogonal by Löwdin's method, and our own script averages over energy, so counts and shares are approximate.", "A shell's centre is the mean energy of the middle 80% of its filled states, over all its element's atoms, and its marks are the means around their 10% and 90% points. Its count includes its share of the bonds, so a formally empty shell has one too.", "Energies are from the Fermi level, and states are counted down to −12 eV, or −17 for Al 3p. A shell may have gaps between its marks, so its centre is a mean and needn't be a level. Weight in a distant band can pull a mark far out, and the centre too.", "Densities of states are of both spins, and are converged to about 5%, except beside narrow peaks and in dips. Those at the Fermi level are averaged over about 0.1 eV, so beside a steep edge they take in its tail.", "The rest of the states lies in shells that aren't named, such as most elements' outer s, or in no orbital, as between the atoms. Most metals' empty p shells aren't projected on, so their neighbours' counts and shares take in part of that weight.", "The empty d shell of Sr is projected on for the shares, and not for the counts.", "The d shell of Sr is wide enough to take in part of the neighbours' states, so its weight at the Fermi level can be too high."], "values": {"filled_shells": {"Rh 4d": {"electrons_per_atom": 8.5, "centre_eV": -3.57, "lower_mark_eV": -5.5, "upper_mark_eV": -1.8}, "Al 3p": {"electrons_per_atom": 2.2, "centre_eV": -4.11, "lower_mark_eV": -8.3, "upper_mark_eV": -1.1}}, "states_at_the_fermi_level_per_eV_per_atom": 0.15, "mean_states_per_eV_per_atom_in_ranges_from_the_fermi_level": {"−1.5 to 0 eV": 0.28, "−0.3 to 0 eV": 0.19, "0 to 0.3 eV": 0.16, "0 to 1.5 eV": 0.35}, "shares_at_the_fermi_level_percent": {"Al 3p": 54, "Rh 4d": 15, "Sr 4d": 8, "the rest": 23}, "states_at_the_fermi_level_per_eV_per_atom_of_its_element": {"Sr 4d": 0.16, "Rh 4d": 0.15, "Al 3p": 0.11}}, "structure": {"cell": {"a": 9.096, "b": 10.348, "c": 9.139}, "sites": [["Sr", "4c", 0, 0.1223, 0.25], ["Rh", "8d", 0.25, 0.25, 0], ["Al", "8e", 0.2268, 0, 0], ["Al", "8f", 0, 0.1628, 0.6021], ["Al", "8f", 0, 0.3802, 0.0543], ["Al", "8g", 0.1464, 0.6268, 0.25], ["Al", "8g", 0.2285, 0.3655, 0.25]], "relaxed_in": "r²SCAN", "starting_structure": "a calculated one from the Alexandria database"}, "ground_state": {"method": "r²SCAN", "program": "our DFT code", "energy_above_hull_meV_per_atom": 0, "magnetic_order": "none"}, "notes_on_the_results": {"notes": ["Within 1.5 eV of the Fermi level the density of states, per eV and atom and averaged over about 0.1 eV, is highest (0.49) at +1.30 eV. Within 1.5 eV of the Fermi level it is lowest (0.14) at +0.05 eV."]}, "run_times": {"this_property": ["Our DFT code, r²SCAN single point with density of states, 2 runs (26 atoms, 100 k-points, 800-point k-mesh for the density of states): 38 s each on 16 vCPUs (AMD EPYC).", "Of these, the runs added for the analysis of the shells (methods run: r²SCAN) used 10 vCPU-minutes.", "Of these, the runs added for the analysis of the Fermi level (methods run: r²SCAN) used 10 vCPU-minutes.", "A calculation may also rest on runs that weren't added for it."]}}